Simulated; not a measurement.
{"formula": "La11Ni4Al9", "space_group": "Cmmm", "property": "plasma frequency and Fermi velocity", "method": {"name": "r²SCAN", "program": "The DFT code and BoltzTraP2 26.3.1", "known_error": "In our tests on 28 metals, its plasma frequencies missed the measured ones by 13% in the median and were mostly too high, most of all in the magnets Fe and FeSn, at 1.7 and 2.6 times the measured."}, "notes": ["BoltzTraP2 interpolated the bands from 1054 irreducible k-points. The sums over the Fermi surface are at 300 K, without spin–orbit coupling. The plasma frequency is Drude's, unscreened. All electrons are taken to have one mean free path λ, which isn't calculated. Correlations that make electrons heavier are left out."], "values": {"plasma_frequency_eV": 2.39, "rms_fermi_velocity_1e5_m_per_s": 3.01, "resistivity_times_mean_free_path_1e-16_ohm_m2": 28.4, "lowest_plasma_frequency_eV": 1.6, "highest_plasma_frequency_eV": 3.46, "resistivity_times_mean_free_path_along_best_axis_1e-16_ohm_m2": 14.4, "resistivity_times_mean_free_path_along_worst_axis_1e-16_ohm_m2": 59.5}, "structure": {"cell": {"a": 14.456, "b": 21.648, "c": 3.81}, "sites": [["La", "2a", 0, 0, 0], ["La", "4g", 0.3138, 0, 0], ["La", "4i", 0, 0.1647, 0], ["La", "4i", 0, 0.3757, 0], ["La", "8p", 0.2399, 0.1742, 0], ["Ni", "8q", 0.1621, 0.3967, 0.5], ["Al", "2c", 0.5, 0, 0.5], ["Al", "8q", 0.0968, 0.2709, 0.5], ["Al", "8q", 0.1565, 0.0667, 0.5]], "relaxed_in": "r²SCAN", "starting_structure": "a calculated one from the Alexandria database"}, "ground_state": {"method": "r²SCAN", "program": "dft", "energy_above_hull_meV_per_atom": 53, "magnetic_order": "none"}, "notes_on_the_results": {"notes": ["The plasma frequency is 3.46 eV along c, 1.61 along a and 1.60 along b, with a root mean square of 2.39. On their own k-mesh, these sums have 0.60 states per eV and atom at the Fermi level.", "The resistivity times λ is 14.4 × 10⁻¹⁶ Ω m² along c, 51.7 along a and 59.5 along b, with a harmonic mean of 28.4."]}, "run_times": {"this_property": ["r²SCAN single point with band energies, 10 runs (24 atoms, 90 k-points): from 27 s (bands at 33 k-points) to 2.3 min (bands at 527 k-points) on 16 vCPUs (AMD EPYC), summing to 13 min.", "BoltzTraP2, band interpolation and Boltzmann transport, 5 runs (24 atoms): from 3 s (16 bands, 33 irreducible k-points) to 10 s (17 bands, 1,054 irreducible k-points) on 4 vCPUs (AMD EPYC), summing to 24 s.", "Together these used 3.4 vCPU-hours."]}}